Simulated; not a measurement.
{"formula": "YPt2B", "space_group": "P6_222", "property": "barrier to an atom's migration", "of": {"atom": "Pt", "mechanism": "vacancy", "path": "the easiest that leads in all three directions"}, "method": {"name": "r²SCAN in a supercell, on paths from nudged elastic bands in the learned potential PET-MAD", "program": "The DFT code, with UPET 0.3.1 and ASE 3.30 for the paths", "known_error": ""}, "notes": ["The barrier is the least energy, above the lowest form of one isolated vacancy, at which the hops that were found join into one network in three directions. The energy to make the vacancy, its binding to other defects, and zero-point motion are left out.", "The supercell has 72 atoms and repeats every 9.2 Å, with the crystal's lattice held. The vacancy is neutral, since the crystal is a metal.", "The potential's own figures and the size corrections come from structures that the learned potential PET-MAD relaxed and DFT didn't. The potential was trained on r²SCAN.", "Each energy has its own size correction, for the strain between the defect and its periodic copies, which the potential finds in a cell of 288 atoms.", "The search follows a limited number of forms and hops, and can miss a lower path.", "Fixed settings of the search for hops, unless a run says otherwise: BFGS relaxes the defect's forms to 0.015 eV/Å or for 150 steps, whichever comes first. Each hop is first relaxed halfway along, in up to 5 of the roomiest ways past the atoms in between. Only hops that may bear on a barrier, and a few more, get a band, by one of those ways. Another way gets one only if its middle lies below that band's top, so a lower way can be missed. A band starts with 5 to 9 images between its ends, and has springs of 1 eV/Å² and the improved tangent. FIRE moves it to 0.3 eV/Å or for 25 steps, and then, with its top image climbing and looser limits for the others, to 0.04 eV/Å or for 80 steps. A band that passes a resting place is split there. A top image that hasn't settled is then moved on its own, by BFGS. A hop is given up if its ends relax to other places, if over 0.12 eV/Å is left on its top image, or if an atom jumps over 2.2 Å between images. In a larger cell BFGS relaxes each form and saddle to 0.01 eV/Å or for 110 steps, with a saddle kept from moving along its unstable mode, or along its band if none is found. It counts as lost there if its fastest atom's distance to one of its 4 nearest neighbours changes by over 0.3 Å. Any band still running 120 minutes into the search is stopped, and so is any relaxation at 180 minutes.", "Fixed settings of the denser bands in PET-MAD: up to 12 hops that still have no saddle, and may decide the easiest path or the barrier that was asked for, get such bands from two starts, and keep the lower. Those have 7 to 35 images between their ends, whatever number the run has set, and springs of 5 eV/Å². FIRE moves them whole for up to 250 steps, and only then do their top images climb, by BFGS. They are given up 220 minutes into the search, and in this potential the search's other two limits on time are 180 minutes longer than usual.", "Fixed settings of DFT's correction of a hop: it takes up to 10 quasi-Newton steps, which start from the potential's force constants and move no atom over 0.2 Å. They end once the next is predicted to change the energy by under 0.02 eV, or 0.06 after the last that is allowed, and that change is added. A saddle whose first forces reach 0.15 eV/Å (rms) is also tested by a step off it, if any step is left.", "The values leave out spin–orbit coupling."], "caution": "Some of these results are doubtful; see the notes after them.", "structure": {"cell": {"a": 5.322, "c": 7.963}, "sites": [["Y", "3c", 0.5, 0, 0], ["Pt", "6i", 0.1525, 0.305, 0], ["B", "3d", 0.5, 0, 0.5]], "relaxed_in": "r²SCAN", "starting_structure": "a calculated one from the Materials Project"}, "values": {"barrier_in_all_three_directions_eV": 2.94, "hops_calculated_in_DFT": [{"between": "two Pt sites", "length_Å": 3.21, "direction": "in the ab plane", "saddle_above_the_lowest_form_eV": 2.94}], "neighbours_of_the_moving_atom": {"at_the_limiting_saddle": "1 B at 1.98 Å, 2 more B at 2.41 to 2.46 Å and 3 Y at 2.69 to 2.78 Å", "nearest_other_atom_there": "Pt at 3.43 Å", "nearest_B_there_had_they_not_moved": "1.60 Å", "nearest_B_when_it_is_on_its_lattice_site": "2 at 2.08 Å"}, "size_correction_in_the_barrier_eV": -0.07, "by_the_learned_potential_alone": {"barrier_in_all_three_directions_eV": 2.63, "energies_along_the_limiting_hop_without_size_correction_eV": [0.01, 0.47, 1.86, 2.7, 1.86, 0.53, 0.01], "limiting_hop_bows_by_Å": 0.3}}, "ground_state": {"method": "r²SCAN", "program": "dft", "energy_above_hull_meV_per_atom": 0, "magnetic_order": "none"}, "notes_on_the_results": {"notes": ["The path also needs 1 other kind of hop, with a lower saddle, which this calculation left to the potential. Only hops between Pt's own sites were tried, though in an alloy a path through another element's may be lower.", "On the potential's vacancy and saddle, r²SCAN found forces of 0.10 eV/Å (rms). Relaxing them in r²SCAN moved atoms by up to 0.11 Å. That took 1 step for the vacancy and 1 step for the saddle.", "Of 5 candidate hops, the potential has a finished band for each. With no correction for the cell's size, it has the limiting hop's top at 2.70 eV. The lowest hops that this calculation left to the potential are one of 3.00 Å along ⟨1 −1 2⟩, with its top at 1.52 eV; one of 2.81 Å along ⟨1 −1 0⟩, at 1.60 eV; one of 3.60 Å, at 2.97 eV.", "The easiest path, which crosses the crystal along c, takes 1.79 eV, by a calculation that rests partly on structures which only the potential relaxed.", "In the supercell the potential has 1.52 eV for the saddle that limits its own easiest path, and on the same structures, with no atom moved, a second potential, PET-OMat, has 1.40 eV."]}, "run_times": {"this_property": ["The learned potential PET-MAD, relaxations and nudged elastic bands for a vacancy's hops, then single points of the smaller cell in PET-OMat (71 atoms, at least 5 paths, minima and saddles relaxed again with 287 atoms): 2.4 min on 16 vCPUs (Intel Xeon).", "The learned potential PET-MAD, finite-difference Hessian to precondition DFT's steps, 2 runs (71 atoms): 44 to 48 s each on 4 vCPUs (AMD EPYC).", "r²SCAN single point, 4 runs (71 atoms, 75 k-points): 2.4 to 5.5 min each on 16 vCPUs (Intel Xeon), summing to 15 min.", "Together these used 4.7 vCPU-hours."]}}